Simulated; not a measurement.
{"formula": "Gd(IO3)3", "space_group": "P2_1/c", "property": "a calculation that gave no result", "of": {"calculation": "magnetocrystalline anisotropy", "settings": {"functional": "r2SCAN", "self-consistent": true}}, "method": {"name": "magnetocrystalline anisotropy, for the crystal as relaxed in r²SCAN", "program": "dft"}, "notes": ["The remaining notes are on the crystal's structure and ground state.", "The gap in r²SCAN is typically 20 to 30% too narrow, by our tests.", "r²SCAN can choose the wrong magnetic order, or give one to a crystal that really has none."], "caution": "The crystal's structure or ground state is in some doubt; see the notes after the results.", "structure": {"cell": {"a": 7.159, "b": 8.58, "c": 13.452, "beta": 99.55}, "sites": [["Gd", "4e", 0.1724, 0.2432, 0.1447], ["I", "4e", 0.167, 0.7058, 0.1114], ["I", "4e", 0.2684, 0.0225, 0.89], ["I", "4e", 0.3293, 0.5437, 0.8573], ["O", "4e", 0.0218, 0.5251, 0.3879], ["O", "4e", 0.0298, 0.1684, 0.4884], ["O", "4e", 0.1495, 0.6932, 0.8243], ["O", "4e", 0.1548, 0.5269, 0.182], ["O", "4e", 0.2291, 0.2093, 0.825], ["O", "4e", 0.3215, 0.08, 0.0204], ["O", "4e", 0.3387, 0.0297, 0.2318], ["O", "4e", 0.3637, 0.6641, 0.047], ["O", "4e", 0.4711, 0.1717, 0.6363]], "relaxed_in": "r²SCAN", "starting_structure": "a measured one from the Crystallography Open Database"}, "ground_state": {"method": "r²SCAN", "program": "dft", "energy_above_hull_meV_per_atom": 5, "magnetic_order": "ferromagnetic", "kind_of_order_is_decided_in_this_method": false}, "notes_on_the_results": {"notes": ["The anisotropy is not settled, since the spins' response to spin–orbit coupling comes out unstable. An unstable response may be the method's fault, or the calculated collinear order may be no minimum.", "The remaining notes are on the crystal's structure and ground state.", "The crystal lies 5 meV per atom above another structure of this formula, one from the Materials Project in space group P2_1/c too but with its atoms arranged differently.", "The magnetic order is undecided, since the lowest states are too close to rank with confidence."]}, "run_times": {"this_calculation": ["r²SCAN single point with force-theorem magnetic anisotropy, stopped by an error, 3 runs (52 atoms, 18 k-points, spin-polarised): 3.4 to 6.7 min each on 16 vCPUs (AMD EPYC), summing to 15 min."]}}